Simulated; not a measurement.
{"formula": "LaVO4", "space_group": "I4_1/amd", "property": "barrier to an ion's migration", "of": {"ion": "La", "charge": 3, "mechanism": "vacancy", "path": "the easiest"}, "method": {"name": "HSE06 in a supercell, on paths from nudged elastic bands in the learned potential PET-MAD", "program": "The DFT code, with UPET 0.3.1 and ASE 3.30 for the paths", "known_error": "In our tests on 21 barriers of charged defects in insulators, nearly all of them vacancies, HSE06 missed the measured one by 0.16 eV on average and was too low in 17, where r²SCAN missed by 0.13 eV; none of those had a charge of over 2, for which supercells err more."}, "notes": ["The barrier is the least energy, above the lowest form of one isolated vacancy, at which the hops that were found join into an endless path. The energy to make the vacancy, its binding to other defects, and zero-point motion are left out.", "The supercell has 48 atoms and repeats every 9.9 Å, with the crystal's lattice held. The vacancy is made by removing La³⁺, against a uniform background charge, so no polaron goes with it. A real vacancy may take a lower charge than that. The lattice is r²SCAN's, and HSE06's own could give another barrier. The potential has no notion of charge, so its own energies may be those of another charge.", "The potential's own values and the size corrections come from structures that the learned potential PET-MAD relaxed and DFT didn't. The potential was trained on r²SCAN, and has no notion of charge.", "Each energy has its own size correction, for the strain between the defect and its periodic copies, which the potential finds in a cell of 288 atoms. By a sum over point charges, the charge's interaction with its copies makes the barrier too high by about 2.7 eV divided by the static permittivity, which wasn't calculated.", "HSE06 samples the supercell's whole zone with one special k-point.", "The search follows a limited number of forms and hops, and can miss a lower path.", "Fixed settings of the search for hops, unless a run says otherwise: BFGS relaxes the defect's forms to 0.015 eV/Å or for 150 steps, whichever comes first. A band starts with 5 to 9 images between its ends, and has springs of 1 eV/Å² and the improved tangent. FIRE moves it to 0.3 eV/Å or for 25 steps, and then, with its top image climbing and looser limits for the others, to 0.04 eV/Å or for 80 steps. A band that passes a resting place is split there. A top image that hasn't settled is then moved on its own, by BFGS. A hop is given up if its ends relax to other places, if over 0.12 eV/Å is left on its top image, or if an atom jumps over 2.2 Å between images. In a larger cell BFGS relaxes each form and saddle to 0.01 eV/Å or for 110 steps, with a saddle kept from moving along its band. Any band still running 120 minutes into the search is stopped, and so is any relaxation at 180 minutes.", "Fixed settings of DFT's correction of a hop: it takes up to 10 quasi-Newton steps, which start from the potential's force constants and move no atom over 0.2 Å. They end once the next is predicted to change the energy by under 0.02 eV, or 0.06 after the last that is allowed, and that change is added. A saddle whose first forces reach 0.15 eV/Å (rms) is also tested by a step off it, if any step is left. HSE06 takes its own such steps after the semilocal functional's, from that one's geometry and force constants wherever it has settled the cell.", "The remaining notes are on the crystal's structure and ground state.", "In our tests on thirteen oxides of pentavalent V, the gap in r²SCAN was from 13% narrower than the measured one to 30% wider, and more often wider."], "structure": {"origin_choice": 2, "cell": {"a": 7.468, "c": 6.542}, "sites": [["La", "4a", 0, 0.75, 0.125], ["V", "4b", 0, 0.25, 0.375], ["O", "16h", 0, 0.0731, 0.2087]], "relaxed_in": "r²SCAN", "starting_structure": "a calculated one from the Materials Project"}, "values": {"barrier_eV": 1.95, "path_crosses_the_crystal": "in all three directions", "hops_calculated_in_DFT": [{"between": "two La sites", "length_Å": 4.08, "direction": "along ⟨201⟩", "saddle_above_the_lowest_form_eV": 1.95}], "neighbours_of_the_moving_ion": {"at_the_limiting_saddle": "4 O at 2.18 to 2.37 Å", "nearest_other_atom_there": "O at 3.36 Å", "nearest_O_there_had_they_not_moved": "1.70 to 2.47 Å", "nearest_O_when_it_is_on_its_lattice_site": "8 at 2.47 to 2.55 Å"}, "size_correction_in_the_barrier_eV": -0.07, "by_the_learned_potential_alone": {"barrier_eV": 1.85, "energies_along_the_limiting_hop_without_size_correction_eV": [0.0, 0.27, 0.99, 1.67, 1.92, 1.69, 0.96, 0.23, 0.02], "limiting_hop_bows_by_Å": 0.8}}, "ground_state": {"method": "r²SCAN", "program": "dft", "energy_above_hull_meV_per_atom": 0, "magnetic_order": "none"}, "notes_on_the_results": {"notes": ["For comparison, r²SCAN by the DFT code puts the limiting saddle 2.01 eV above the same form of the vacancy, with the same correction for the cell's size, where HSE06 has 1.95.", "On the vacancy as r²SCAN had relaxed it, HSE06 found forces of 0.44 eV/Å (rms), and took 1 step, which moved atoms by up to 0.04 Å. On the saddle as r²SCAN had relaxed it, HSE06 found forces of 0.47 eV/Å (rms), and took 1 step, which moved atoms by up to 0.08 Å.", "In the supercell the potential has 1.92 eV for the saddle that limits its own easiest path, and on the same structures, with no atom moved, a second potential, PET-OMat, has 1.72 eV."]}, "run_times": {"this_property": ["HSE06 single point, 6 runs: from 14 s (12 atoms, 3×3×3 k-mesh) to 97 s (47 atoms, 1 k-point, charged cell) on 16 vCPUs (AMD EPYC), summing to 6.9 min.", "r²SCAN single point, 6 runs: from 3 s (12 atoms, 3×3×3 k-mesh) to 17 s (47 atoms, 1 k-point, charged cell) on 4 vCPUs (AMD EPYC), summing to 81 s.", "The learned potential PET-MAD, relaxations and nudged elastic bands for a vacancy's hops (47 atoms, at least 1 path, minima and saddles relaxed again with 287 atoms): 2.3 min on 16 vCPUs (Intel Xeon).", "The learned potential PET-MAD, finite-difference Hessian to precondition DFT's steps, 2 runs (47 atoms): 31 to 34 s each on 4 vCPUs (Intel Xeon).", "Together these used 2.6 vCPU-hours."]}}